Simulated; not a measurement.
{"formula": "MgRhSn3", "space_group": "C2/m", "property": "electric field gradients and quadrupole couplings", "method": {"name": "r²SCAN", "program": "dft", "known_error": "In our tests on 74 crystals, 83 quadrupole couplings of various elements lay typically 10% from the measured ones, and within 25% four times in five, though small ones can be far off."}, "notes": ["The gradients are for atoms at rest. Vzz is the tensor's principal value of largest size. A coupling is the size of eQVzz/h, for the isotope's tabulated quadrupole moment Q (Stone, IAEA, INDC(NDS)-0833, 2021). A site's number counts its element's sites in the structure's order.", "Spin–orbit coupling is left out, which can move the gradients at and beside Sn. In our tests it moved some heavy elements' by next to nothing, and Bi's in Bi₂Se₃ by over half.", "The remaining notes are on the crystal's structure and ground state.", "r²SCAN puts grey tin, the reference for Sn, about 0.1 eV per atom too far below white tin, the metal (against the real difference in Mehl et al., arXiv:2010.07168). So a metal's formation energy can be about 0.1 eV too high for each Sn atom, as our fit to measured intermetallics also finds, with a wide scatter. That changes its energy above the hull only where elemental Sn is a competing phase."], "caution": "Some of these results are doubtful; see the notes after them.", "values": {"sites": {"Mg": {"Vzz_1e21_V_per_m2": 2.29, "asymmetry": 0.66, "Vzz_axis": "along b", "isotope": "25Mg", "quadrupole_coupling_size_MHz": 11.0, "highest_NQR_line_MHz": 3.08}, "Rh": {"Vzz_1e21_V_per_m2": 1.77, "asymmetry": 0.89}, "Sn1": {"Vzz_1e21_V_per_m2": -15.8, "asymmetry": 0.35}, "Sn2": {"Vzz_1e21_V_per_m2": 13.6, "asymmetry": 0.57}}}, "structure": {"cell": {"a": 9.906, "b": 8.591, "c": 6.643, "beta": 125.7}, "sites": [["Mg", "4i", 0.056, 0, 0.254], ["Rh", "4i", 0.2642, 0, 0.1207], ["Sn", "4i", 0.4101, 0, 0.641], ["Sn", "8j", 0.2004, 0.1993, 0.7453]], "relaxed_in": "r²SCAN", "starting_structure": "a calculated one from the Alexandria database"}, "ground_state": {"method": "r²SCAN", "program": "dft", "energy_above_hull_meV_per_atom": 86, "magnetic_order": "none"}, "notes_on_the_results": {"notes": ["At Rh, Sn1 and Sn2, a coarser mesh of k-points may change the gradient by up to a quarter, or by 0.04 × 10²¹ V/m² where it is small.", "Where the asymmetry is near 1, Vzz's sign and axis say little."]}, "run_times": {"this_property": ["r²SCAN single point with electric field gradients, 2 runs (10 atoms): 17 s (810 k-points) and 32 s (1,859 k-points) on 16 vCPUs (AMD EPYC)."]}}